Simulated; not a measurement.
{"fragment": "CH2C(C)O", "formula": "C3H2O", "face": "Ru(10-11)", "about": "Part of a network of reactions for the thermal atomic layer deposition of Ru on itself. The slab was cut from the crystal at rev-vdW-DF2's lattice (a = 2.711, c = 4.276 Å), and is 6.5 Å thick, with its lowest 50% of atoms held. In rev-vdW-DF2 its surface energy is 10% above that of the lowest face that was tried, (0001). In rev-vdW-DF2's tests of this slab with Cl, CO and an adatom, a finer k-mesh than the energies' moved an energy of adsorption by up to 0.02 eV (1.0%), a wider cell (where the site was the same) by 0.008 eV (0.4%), and more held layers by 0.09 eV (4.8%), where the percentages are of those energies' mean size.", "method": "Plane-wave PAW DFT. rev-vdW-DF2 made the structures and vibrations, from starts that learned potentials proposed, and r²SCAN+rVV10, optB88-vdW and RPBE are single points on those structures. optB88-vdW is close kin to rev-vdW-DF2, so their agreement shows little, and RPBE has no dispersion, so it binds large fragments too weakly. A star marks what is adsorbed. Each fragment is alone in its cell on a clean face, where a film that grows is crowded and rough. Energies are electronic, with no zero-point energy unless they say so. The slab is Ru56, with its lowest 28 atoms held, in a cell of 0.93 nm² by 22.5 Å, with a dipole correction. Its k-mesh is 2×2 shifted for structures and 3×3 for energies, which are extrapolated from a Gaussian smearing of 0.2 eV. Each energy had a search for lower electronic states. rev-vdW-DF2's also tested for a magnet, and the other methods have spin only where it found one. Free molecules and solids were relaxed in rev-vdW-DF2 too, in cells and meshes of their own, and each method has one cutoff for them and the slab. Atoms count as bonded within 1.22 times the sum of their covalent radii plus 0.1 Å, and hollows of different stacking aren't told apart. Wavenumbers are with the slab held still, so by the reduced mass the stretch of a bond to one of its atoms is too low, by up to about half where that atom is much the lighter.", "search": "The learned potential PET-MAD relaxed 112 starts, which were made by docking it at random sites. It then tried 64 changes to the lowest. Another learned potential relaxed 144 more starts. DFT relaxed 5 of the proposed structures.", "known_errors": ["Against 9 binding energies of H, O and small molecules on Ru, Rh and Ir, derived from measurements, the mean absolute error was 0.33 eV (29% of the mean size) in rev-vdW-DF2, 0.49 (43%) in r²SCAN+rVV10, 0.33 (29%) in optB88-vdW and 0.29 (25%) in RPBE. In rev-vdW-DF2, all of them were too strong. RPBE's error is mostly that of NH₃ and two alkanes, which it binds too weakly or not at all. In rev-vdW-DF2, 7 differences between them of over 0.2 eV (0.61 on average) were 25% off, and 100% had the right sign. So rev-vdW-DF2 missed our pass mark (0.2 eV and 25%, with differences under 50% off and 85% right in sign). Trends between faces are barely tested. No measured case had a halogen, a precursor or a large ligand, or was on Mo or a compound.", "A random 75 early fragments were searched again, about three times as hard and from another seed. In rev-vdW-DF2 that found a state over 0.1 eV lower (3% of a mean formation energy) in 6 of them, by at most 0.8 eV. The larger ones among them had had about 50 to 65 starts on PET-MAD, where later ones have 112."], "first_starts_that_became_something_else_on_PET-MAD": {"CCH2CO*": 3, "CH2CCO*": 2, "CH2CC* + O*": 1}, "formation_energy_eV": {"reaction": "3 CH4(g) + H2O(g) → CH2C(C)O* + 6 H2(g)", "rev-vdW-DF2": 2.5, "r²SCAN+rVV10": 2.72, "optB88-vdW": 2.61, "RPBE": 4.03, "range": "1.53 eV, 52% of their mean size (0.22 eV without RPBE)", "signs": "agree"}, "in_rev-vdW-DF2": {"bonded": "C to 4 Ru; C to 1 Ru (×2); O to 2 Ru", "bonds_to_the_slab_Å": {"C1–Ru(s)": [2.08, 2.09, 2.22, 2.24], "C2–Ru(s)": [2.18], "C3–Ru(s)": [2.26], "O6–Ru(s)": [2.18, 2.21]}, "own_bonds_Å": {"C1–C2": 1.46, "C2–C3": 1.42, "C3–H4": 1.09, "C3–H5": 1.09, "C2–O6": 1.38}, "bader_charge_e": -1.1, "bader_charges_e": {"C1": -0.57, "C2": 0.46, "C3": -0.13, "H4": 0.05, "H5": 0.06, "O6": -0.98}, "work_function_eV": {"clean": 5.2, "with_it": 4.95}, "d_band_centre_of_the_bonded_atoms_when_clean_eV": -1.38, "largest_move_of_a_slab_atom_Å": 0.11, "wavenumbers_cm-1": "165 192 242 324 346 375 489 570 634 710 856 884 959 1159 1279 1408 3016 3117", "poses_and_their_eV_above_it_on_the_structures_mesh": [["C to 4 Ru; C to 1 Ru (×2); O to 2 Ru", 0.0], ["C to 4 Ru; C to 2 Ru; C to 1 Ru; O to 1 Ru", 0.06], ["C to 4 Ru; C to 2 Ru; C to 1 Ru; O to 1 Ru", 0.15], ["C to 3 Ru; C to 1 Ru (×2); O to 2 Ru", 0.4]], "structure_Å": "C1 0.00 0.00 0.86; C2 1.17 0.31 1.66; C3 1.48 1.65 2.04; H4 2.46 1.82 2.49; H5 0.68 2.30 2.38; O6 2.16 -0.65 1.63; Ru(s) 1.33 1.42 -0.21; Ru(s) 1.35 -1.42 -0.24; Ru(s) -1.36 1.36 0.04; Ru(s) -1.33 -1.38 0.06; Ru(s) 3.57 -0.05 0.05"}, "run_times": ["a search for a fragment's poses with the learned potential PET-MAD (62 atoms): 568 s on 16 vCPUs (Intel Xeon).", "relaxations with a learned potential, and not DFT (62 atoms): 19 s on one shared H100.", "rev-vdW-DF2 relaxation of a slab, 6 runs (56 to 62 atoms): 27 to 287 s each on 16 vCPUs (AMD EPYC, Intel Xeon).", "rev-vdW-DF2 single point on a slab, with a search for lower electronic states, 4 runs (56 to 62 atoms): 19 to 304 s each on 16 vCPUs (AMD EPYC, Intel Xeon).", "r²SCAN+rVV10 single point on a slab, with a search for lower electronic states, 2 runs (56 to 62 atoms): 134 to 447 s each on 16 vCPUs (AMD EPYC, Intel Xeon).", "optB88-vdW single point on a slab, with a search for lower electronic states, 2 runs (56 to 62 atoms): 45 to 140 s each on 16 vCPUs (AMD EPYC, Intel Xeon).", "RPBE single point on a slab, with a search for lower electronic states, 2 runs (56 to 62 atoms): 37 to 65 s each on 16 vCPUs (AMD EPYC, Intel Xeon).", "rev-vdW-DF2 force constants of an adsorbate by finite differences in the DFT code (62 atoms): 661 s on 16 vCPUs (AMD EPYC)."]}